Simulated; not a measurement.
{"material": "HfO2, as a (101) film at -3% biaxial strain", "series": ["HfO2, in a cell of 32 formula units, as a film at -3% strain: the film's plane changes", "Fluorite oxides, in a cell of 32 formula units, as a (101) film at -3% strain: the host changes", "HfO2, in a cell of 32 formula units, as a (101) film: the strain changes"], "method": "Plane-wave PAW DFT in our DFT code, with static nuclei, in a neutral periodic cell of 32 formula units, Hf32O64. Structures were searched with the learned potential PET-MAD, which also proposed the steps, and relaxed on r²SCAN+rVV10's forces at the k-point (¼, ¼, ¼). Values in r²SCAN, PBEsol and LDA are each relaxed again in that functional, on its own lattice, and HSE06's are single points on the r²SCAN+rVV10 structures. Energies, gaps and charges are taken on four k-points that include Γ, after a search for lower electronic states, which also tries spin in the main method, and in the others if the gap is narrow. A gap is between the last filled and the first empty level there, a defect's included. The smooth cutoff is centred at 570 eV, or 510 eV in HSE06. The film is a bulk cell with no surfaces, whose plane is held at this strain from the same composition's stress-free polar phase (positive is tensile). It can stretch and shear out of that plane. The polar phase's long axis is a, its polar and spacer layers alternate along b, and its polar axis is c. Space groups are those of the pure oxides. Each phase was tested for a plateau by relaxing its atoms further, towards 0.001 eV/Å, and then its cell if they moved, and any fall of over 0.5 meV per formula unit was kept. Coordinations are Hoppe's effective ones, with their weighted bond lengths. Each rival phase is clamped to the same plane, in the lowest of the orientations that fit it best. The polar phase has the film's named orientation, and is listed again in its own lowest one, which is the fair match for its rivals. Lattices are in the first one's axes. The other methods keep the main one's orientations, which needn't be their lowest, as the functionals differ in how far they favour a denser one. A phase that wasn't found may last in an orientation that fits less well. Two cells' levels are lined up by the mean electrostatic potential at their O atoms. There is no vibrational, surface or interface energy.", "known_errors": ["The checks against measurements give mean differences, for r²SCAN+rVV10 unless another method is named. Our marks were set beforehand. A value's is in brackets, and changes between compositions or stresses have to be within 50% of their size, with 80% going the right way.", "The polar phase's lattice constants, against measured ones of HfO2 with Ce, Y or Zr and of ZrO2: 0.6% off on 16 values (mark 1%). This met our marks.", "The HSE06 gap, against a film of Hf0.5Zr0.5O2: 6% too high on 1 value (mark 10%). This met our marks.", "The tetragonal phase's energy over the monoclinic's at 0 K, against the heats of that change in hot HfO2 and ZrO2: 28% too high on 2 values (mark 30%); the change is 98% off. This missed our marks.", "Whether the dopants with which one lab found a high remanent polarisation (Y, La, Sr, Ba, Nd, Sm and Er) favour polar over monoclinic HfO2, at 6.25%, more than those with a low one (Al, Ga, In, Mg, Co and Ni): 42 of 42 pairs go the right way. This met our marks. The order within either group wasn't tested.", "Which way HfO2's phases move with more Y, Sr, Ba, Mg or Ce, against experiment: 5 of 6 go the right way. This met our marks. The wrong one is Mg's.", "Other dopants weren't checked, nor the effects of vacancies or strain.", "VASP's r²SCAN+rVV10 differs by 6% on 23 energies (of 36 meV per formula unit on average).", "In undoped crystals, on 33 energies (of 47 meV per formula unit on average), the differences from the RPA are 6% for r²SCAN+rVV10, 33% for r²SCAN, 13% for PBEsol, 35% for LDA and 50% for HSE06.", "A doped cell's stress-free phases are searched twice, the second time harder. So a lower form may remain.", "Another quasi-random arrangement of the dopants changed 84 energies between phases by 24% on average, and 28 meV per formula unit at most."], "doubts": ["Some of these results are doubtful; see the notes after them."], "energy_over_the_polar_phase_meV_per_formula_unit": {"monoclinic (P2₁/c)": {"r²SCAN+rVV10": -6.7, "r²SCAN": -26.6, "PBEsol": -14.8, "LDA": 2.6, "HSE06": -51.6, "methods_agree_on_the_sign": "no"}, "antipolar orthorhombic (Pbca)": {"r²SCAN+rVV10": -34.8, "r²SCAN": -30.8, "PBEsol": -30.9, "LDA": -33.3, "HSE06": -29.6, "methods_agree_on_the_sign": "yes"}, "best-oriented polar": {"r²SCAN+rVV10": 0.0, "r²SCAN": 0.0, "PBEsol": 0.0, "LDA": 0.0, "HSE06": 0.0, "methods_agree_on_the_sign": "too close to tell"}}, "lowest_of_these": {"r²SCAN+rVV10": "antipolar", "r²SCAN": "antipolar", "PBEsol": "antipolar", "LDA": "antipolar", "HSE06": "monoclinic"}, "changes": {"from": "HfO2, as a (101) film at 0% biaxial strain", "the monoclinic (P2₁/c) phase's energy over that of the polar phase in the film's named orientation, in meV per formula unit": {"r²SCAN+rVV10": -78.2, "r²SCAN": -69.0, "PBEsol": -79.6, "LDA": -94.6, "HSE06": -77.0, "methods_agree_on_the_sign": "yes", "note": "In the other case a cell that this rests on has partly collapsed towards another phase or variant."}, "the antipolar orthorhombic (Pbca) phase's energy over that of the polar phase in the film's named orientation, in meV per formula unit": {"r²SCAN+rVV10": -16.2, "r²SCAN": -15.8, "PBEsol": -15.2, "LDA": -15.8, "HSE06": -15.4, "methods_agree_on_the_sign": "yes"}, "the best-oriented polar phase's energy over that of the polar phase in the film's named orientation, in meV per formula unit": {"r²SCAN+rVV10": 0.0, "r²SCAN": 0.0, "PBEsol": 0.0, "LDA": 0.0, "HSE06": 0.0, "methods_agree_on_the_sign": "too close to tell"}, "the polar phase's gap, in eV": {"r²SCAN+rVV10": 0.0, "r²SCAN": 0.0, "PBEsol": -0.03, "LDA": -0.06, "HSE06": -0.01, "methods_agree_on_the_sign": "too close to tell"}, "the polar phase's last filled and first empty levels, in eV": {"HSE06": [-0.02, -0.03]}}, "phases": {"polar orthorhombic (Pca2₁)": {"search": "PET-MAD relaxed 1 start, of which 1 kept this phase, and r²SCAN+rVV10 refined 1.", "r²SCAN+rVV10": {"a_b_c_A": [5.231, 4.868, 5.034], "angles_deg": [90.0, 86.7, 90.0], "volume_per_cation_site_A3": 31.99, "by_element": {"Hf": {"coordination": 6.8, "bond_A": 2.109, "bader_charge_e": 2.72}, "O": {"coordination": 3.4, "bond_A": 2.108, "bader_charge_e": -1.36}}, "mean_anion_shifts_from_fluorite_A": {"tetragonal_along_a": 0.353, "polar_along_c": 0.304, "antipolar_along_c": 0.311}, "mean_stress_in_the_plane_GPa": -13.6}, "r²SCAN": {"a_b_c_A": [5.246, 4.879, 5.055], "angles_deg": [90.0, 86.7, 90.0]}, "PBEsol": {"a_b_c_A": [5.23, 4.867, 5.035], "angles_deg": [90.0, 86.7, 90.0]}, "LDA": {"a_b_c_A": [5.185, 4.828, 4.986], "angles_deg": [90.0, 86.7, 90.0]}, "gap_eV": {"r²SCAN+rVV10": 4.97, "r²SCAN": 4.98, "PBEsol": 4.35, "LDA": 4.31, "HSE06": 6.13}}, "monoclinic (P2₁/c)": {"search": "PET-MAD relaxed 2 starts, of which 2 kept this phase, and r²SCAN+rVV10 refined 2.", "r²SCAN+rVV10": {"a_b_c_A": [5.194, 4.868, 5.463], "angles_deg": [90.0, 82.8, 90.0], "volume_per_cation_site_A3": 34.25, "by_element": {"Hf": {"coordination": 6.3, "bond_A": 2.104, "bader_charge_e": 2.73}, "O": {"coordination": 3.2, "bond_A": 2.109, "bader_charge_e": -1.36}}, "mean_stress_in_the_plane_GPa": -3.8}, "r²SCAN": {"a_b_c_A": [5.206, 4.879, 5.482], "angles_deg": [90.0, 82.8, 90.0]}, "PBEsol": {"a_b_c_A": [5.196, 4.867, 5.463], "angles_deg": [90.0, 82.7, 90.0]}, "LDA": {"a_b_c_A": [5.156, 4.828, 5.412], "angles_deg": [90.0, 82.7, 90.0]}, "gap_eV": {"r²SCAN+rVV10": 5.05, "r²SCAN": 5.06, "PBEsol": 4.42, "LDA": 4.39, "HSE06": 6.23}, "last_filled_and_first_empty_levels'_shifts_from_the_polar_phase_eV": {"HSE06": [-0.06, 0.04]}}, "antipolar orthorhombic (Pbca)": {"search": "PET-MAD relaxed 2 starts, of which 2 kept this phase, and r²SCAN+rVV10 refined 2.", "r²SCAN+rVV10": {"a_b_c_A": [5.212, 4.868, 5.03], "angles_deg": [90.0, 86.9, 90.0], "volume_per_cation_site_A3": 31.86, "by_element": {"Hf": {"coordination": 6.8, "bond_A": 2.113, "bader_charge_e": 2.72}, "O": {"coordination": 3.4, "bond_A": 2.111, "bader_charge_e": -1.36}}, "mean_stress_in_the_plane_GPa": -12.3}, "r²SCAN": {"a_b_c_A": [5.224, 4.879, 5.048], "angles_deg": [90.0, 87.0, 90.0]}, "PBEsol": {"a_b_c_A": [5.212, 4.867, 5.029], "angles_deg": [90.0, 86.9, 90.0]}, "LDA": {"a_b_c_A": [5.171, 4.828, 4.982], "angles_deg": [90.0, 86.9, 90.0]}, "gap_eV": {"r²SCAN+rVV10": 4.88, "r²SCAN": 4.88, "PBEsol": 4.27, "LDA": 4.25, "HSE06": 6.05}, "last_filled_and_first_empty_levels'_shifts_from_the_polar_phase_eV": {"HSE06": [-0.11, -0.19]}}, "tetragonal (P4₂/nmc)": {"search": "PET-MAD relaxed 2 starts, of which 1 kept this phase, and r²SCAN+rVV10 refined 1.", "not_found": "In r²SCAN+rVV10 it relaxed to a structure nearer to the monoclinic phase. It ended 0.19 Å rms from the pure monoclinic phase, with 0 atoms over 0.7 Å from its sites, and 40% of the way to the Pbcn phase. That end lies at -6.7 meV per formula unit from the polar phase."}, "non-polar orthorhombic (Pbcn)": {"search": "PET-MAD relaxed 2 starts, of which 0 kept this phase, and r²SCAN+rVV10 refined 1.", "not_found": "In r²SCAN+rVV10 it relaxed to a structure nearer to the monoclinic phase. It ended 0.19 Å rms from the pure monoclinic phase, with 0 atoms over 0.7 Å from its sites, and 40% of the way to the Pbcn phase. That end lies at -6.7 meV per formula unit from the polar phase."}, "best-oriented polar": {"search": "PET-MAD relaxed 4 starts, of which 4 kept this phase, and r²SCAN+rVV10 refined 2.", "r²SCAN+rVV10": {"a_b_c_A": [5.231, 4.868, 5.034], "angles_deg": [90.0, 86.7, 90.0], "volume_per_cation_site_A3": 31.99, "by_element": {"Hf": {"coordination": 6.8, "bond_A": 2.109, "bader_charge_e": 2.72}, "O": {"coordination": 3.4, "bond_A": 2.108, "bader_charge_e": -1.36}}, "mean_stress_in_the_plane_GPa": -13.6}, "r²SCAN": {"a_b_c_A": [5.246, 4.879, 5.054], "angles_deg": [90.0, 86.7, 90.0]}, "PBEsol": {"a_b_c_A": [5.23, 4.867, 5.035], "angles_deg": [90.0, 86.7, 90.0]}, "LDA": {"a_b_c_A": [5.185, 4.828, 4.986], "angles_deg": [90.0, 86.7, 90.0]}, "gap_eV": {"r²SCAN+rVV10": 4.97, "r²SCAN": 4.98, "PBEsol": 4.35, "LDA": 4.31, "HSE06": 6.13}, "last_filled_and_first_empty_levels'_shifts_from_the_polar_phase_eV": {"HSE06": [0.0, 0.0]}}}, "r²SCAN+rVV10_structure_of_the_polar_phase": {"cell_A": [[10.457, 0.0, 0.28], [0.0, 9.736, 0.0], [0.309, 0.0, 10.064]], "fractional_positions": {"Hf": "0.0174 0.0089 0.0005; 0.0174 0.0089 0.5004; 0.9826 0.2389 0.2495; 0.9826 0.2389 0.7495; 0.0174 0.5089 0.0004; 0.0174 0.5089 0.5005; 0.9826 0.7389 0.2495; 0.9826 0.7389 0.7495; 0.2326 0.0110 0.2495; 0.2326 0.0110 0.7495; 0.2674 0.2411 0.0005; 0.2674 0.2411 0.5005; 0.2326 0.5110 0.2495; 0.2326 0.5110 0.7495; 0.2674 0.7411 0.0005; 0.2674 0.7411 0.5005; 0.5174 0.0089 0.0005; 0.5174 0.0089 0.5005; 0.4826 0.2389 0.2495; 0.4826 0.2389 0.7495; 0.5174 0.5089 0.0005; 0.5174 0.5089 0.5005; 0.4826 0.7389 0.2495; 0.4826 0.7389 0.7495; 0.7326 0.0110 0.2495; 0.7326 0.0110 0.7495; 0.7674 0.2411 0.0005; 0.7674 0.2411 0.5005; 0.7326 0.5110 0.2495; 0.7326 0.5110 0.7495; 0.7674 0.7411 0.0005; 0.7674 0.7411 0.5005", "O": "0.1302 0.1471 0.1242; 0.1180 0.1497 0.3745; 0.1302 0.1471 0.6242; 0.1180 0.1497 0.8745; 0.0647 0.4149 0.1865; 0.1874 0.4132 0.4355; 0.0646 0.4149 0.6865; 0.1874 0.4132 0.9355; 0.1302 0.6471 0.1242; 0.1180 0.6497 0.3745; 0.1302 0.6471 0.6242; 0.1180 0.6497 0.8745; 0.0647 0.9149 0.1865; 0.1874 0.9132 0.4355; 0.0646 0.9149 0.6865; 0.1874 0.9132 0.9355; 0.3802 0.1029 0.1242; 0.3679 0.1003 0.3745; 0.3802 0.1029 0.6242; 0.3679 0.1003 0.8745; 0.3147 0.3351 0.1867; 0.4375 0.3367 0.4354; 0.3147 0.3351 0.6867; 0.4375 0.3367 0.9354; 0.3802 0.6029 0.1242; 0.3679 0.6003 0.3745; 0.3802 0.6029 0.6242; 0.3679 0.6003 0.8745; 0.3147 0.8351 0.1867; 0.4375 0.8367 0.4354; 0.3147 0.8351 0.6867; 0.4375 0.8367 0.9354; 0.6302 0.1471 0.1242; 0.6180 0.1497 0.3745; 0.6302 0.1471 0.6242; 0.6180 0.1497 0.8745; 0.5647 0.4149 0.1865; 0.6874 0.4132 0.4355; 0.5647 0.4149 0.6865; 0.6874 0.4132 0.9355; 0.6302 0.6471 0.1242; 0.6180 0.6497 0.3745; 0.6302 0.6471 0.6242; 0.6180 0.6497 0.8745; 0.5646 0.9149 0.1865; 0.6874 0.9132 0.4355; 0.5647 0.9149 0.6865; 0.6874 0.9132 0.9355; 0.8802 0.1029 0.1242; 0.8679 0.1003 0.3745; 0.8802 0.1029 0.6242; 0.8679 0.1003 0.8745; 0.8147 0.3351 0.1867; 0.9375 0.3367 0.4354; 0.8147 0.3351 0.6867; 0.9375 0.3367 0.9354; 0.8802 0.6029 0.1242; 0.8679 0.6003 0.3745; 0.8802 0.6029 0.6242; 0.8679 0.6003 0.8745; 0.8147 0.8351 0.1867; 0.9375 0.8367 0.4354; 0.8147 0.8351 0.6866; 0.9375 0.8367 0.9354"}}, "notes_on_the_results": {"doubts": ["The cell that is listed as the monoclinic phase is strongly distorted, and lies 34% of the way to the tetragonal phase."]}, "run_times": ["one phase's search with PET-MAD, and its r²SCAN+rVV10 relaxations in our DFT code, 5 runs (96 atoms): 79 to 106 s each on 4 vCPUs (AMD EPYC).", "tighter r²SCAN+rVV10 relaxations of the phases in our DFT code, 5 runs (96 atoms): 50 to 169 s each on 8 vCPUs (AMD EPYC, Intel Xeon).", "one phase's r²SCAN+rVV10 relaxations in our DFT code as a clamped film, with starts and steps from PET-MAD, 6 runs (96 atoms): 126 to 318 s each on 8 vCPUs (AMD EPYC, Intel Xeon).", "r²SCAN+rVV10 single points in our DFT code, with a search for lower electronic states and Bader charges (96 atoms): 4,492 s on 8 vCPUs (Intel Xeon).", "the phases, bands and saddle relaxed again in r²SCAN, in our DFT code, with steps from PET-MAD (96 atoms): 2,085 s on 8 vCPUs (AMD EPYC).", "tighter r²SCAN relaxations of the phases in our DFT code (96 atoms): 326 s on 8 vCPUs (AMD EPYC).", "r²SCAN single points in our DFT code, with a search for lower electronic states (96 atoms): 889 s on 8 vCPUs (AMD EPYC).", "the phases, bands and saddle relaxed again in PBEsol, in our DFT code, with steps from PET-MAD (96 atoms): 1,195 s on 8 vCPUs (AMD EPYC).", "tighter PBEsol relaxations of the phases in our DFT code (96 atoms): 138 s on 8 vCPUs (AMD EPYC).", "PBEsol single points in our DFT code, with a search for lower electronic states (96 atoms): 510 s on 8 vCPUs (Intel Xeon).", "the phases, bands and saddle relaxed again in LDA, in our DFT code, with steps from PET-MAD (96 atoms): 1,814 s on 8 vCPUs (AMD EPYC).", "tighter LDA relaxations of the phases in our DFT code (96 atoms): 140 s on 8 vCPUs (AMD EPYC).", "LDA single points in our DFT code, with a search for lower electronic states (96 atoms): 364 s on 8 vCPUs (Intel Xeon).", "HSE06 single points in our DFT code, with a search for lower electronic states (96 atoms): 3,386 s on 16 vCPUs (Intel Xeon).", "HSE06 single points in our DFT code, with a search for lower electronic states (96 atoms): 67 s on one H100."]}